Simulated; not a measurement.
{"formula": "Y2Au2GeSi", "space_group": "P3m1", "property": "orbital make-up of the electronic states", "method": {"name": "r²SCAN, with Löwdin's projections of the states", "program": "our DFT code", "known_error": "In our tests on 61 crystals, our DFT code and VASP agreed within 0.05 eV on a centre and 1 point on a share nine times in ten, but another choice of orbitals often changes a share by 10 to 60% of itself, and typically moves a centre by 0.1 eV, or by 0.3 for an early metal's d and 0.7 for a metal's p."}, "notes": ["Our DFT code projects the states on free atoms' orbitals, made orthogonal by Löwdin's method, and our own script averages over energy, so counts and shares are approximate.", "A shell's centre is the mean energy of the middle 80% of its filled states, over all its element's atoms, and its marks are the means around their 10% and 90% points. Its count includes its share of the bonds, so a formally empty shell has one too.", "Energies are from the Fermi level, and states are counted down to −12 eV, or −17 for Y 4d, Ge 4s, Ge 4p and Si 3p. A shell may have gaps between its marks, so its centre is a mean and needn't be a level. Weight in a distant band can pull a mark far out, and the centre too.", "Densities of states are of both spins, and are converged to about 5%, except beside narrow peaks and in dips. Those at the Fermi level are averaged over about 0.1 eV, so beside a steep edge they take in its tail.", "The rest of the states lies in shells that aren't named, such as most elements' outer s, or in no orbital, as between the atoms. Most metals' empty p shells aren't projected on, so their neighbours' counts and shares take in part of that weight.", "The d shell of Y is wide enough to take in part of the neighbours' states, so its weight in the filled states and at the Fermi level can be too high.", "These states are calculated without spin–orbit coupling, which would split Au 5d."], "structure": {"cell": {"a": 4.344, "c": 7.618}, "sites": [["Y", "1a", 0, 0, 0], ["Y", "1a", 0, 0, 0.499], ["Au", "1b", "1/3", "2/3", 0.2336], ["Au", "1c", "2/3", "1/3", 0.7223], ["Ge", "1b", "1/3", "2/3", 0.7844], ["Si", "1c", "2/3", "1/3", 0.2764]], "relaxed_in": "r²SCAN", "starting_structure": "a calculated one from the Open Quantum Materials Database"}, "values": {"filled_shells": {"Y 4d": {"electrons_per_atom": 2.1, "centre_eV": -3.29, "lower_mark_eV": -8.0, "upper_mark_eV": -1.0}, "Au 5d": {"electrons_per_atom": 9.5, "centre_eV": -5.86, "lower_mark_eV": -6.8, "upper_mark_eV": -4.4}, "Ge 4s": {"electrons_per_atom": 1.4, "centre_eV": -9.39, "lower_mark_eV": -10.7, "upper_mark_eV": -3.9}, "Ge 4p": {"electrons_per_atom": 3.3, "centre_eV": -3.32, "lower_mark_eV": -6.7, "upper_mark_eV": -1.2}, "Si 3p": {"electrons_per_atom": 3.3, "centre_eV": -3.37, "lower_mark_eV": -6.8, "upper_mark_eV": -1.2}}, "states_at_the_fermi_level_per_eV_per_atom": 0.27, "mean_states_per_eV_per_atom_in_ranges_from_the_fermi_level": {"−1.5 to 0 eV": 0.33, "−0.3 to 0 eV": 0.096, "0 to 0.3 eV": 0.62, "0 to 1.5 eV": 0.47}, "shares_at_the_fermi_level_percent": {"Y 4d": 61, "Si 3p": 10, "Ge 4p": 6, "Au 5d": 6, "Ge 4s": 1, "the rest": 17}, "states_at_the_fermi_level_per_eV_per_atom_of_its_element": {"Y 4d": 0.5, "Au 5d": 0.045, "Ge 4s": 0.011, "Ge 4p": 0.099, "Si 3p": 0.16}}, "ground_state": {"method": "r²SCAN", "program": "our DFT code", "energy_above_hull_meV_per_atom": 9, "magnetic_order": "none"}, "notes_on_the_results": {"notes": ["Within 1.5 eV of the Fermi level the density of states, per eV and atom and averaged over about 0.1 eV, is highest (0.86) at −1.35 eV. It stays above half of that from −2.88 to −1.07 eV, which reaches beyond those 1.5 eV. Within 1.5 eV of the Fermi level it is lowest (0.065) at −0.20 eV."]}, "run_times": {"this_property": ["Our DFT code, r²SCAN single point with density of states (6 atoms, 500 k-points, 2,916-point k-mesh for the density of states): 20 s on 16 vCPUs (AMD EPYC)."]}}